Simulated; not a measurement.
{"fragment": "CH", "formula": "CH", "covered_by": "Si*, 18 in the cell, or 14.5 a nm²", "face": "tetragonal WSi₂(112)", "about": "Part of a network of reactions for the thermal atomic layer deposition of WSi2 on itself. The slab was cut from the crystal at rev-vdW-DF2's lattice (a = 3.226, c = 7.858 Å), and is 8.4 Å thick, with its lowest 57% of atoms held and Si outermost. In rev-vdW-DF2 it had the lowest surface energy of 19 endings of 9 low-index faces that aren't polar, each in its smallest cell, at chemical potentials midway between those of the film's equilibria with its two neighbouring solids. In rev-vdW-DF2's tests of this slab with Cl, CO and an adatom, a finer k-mesh than the energies' moved an energy of adsorption by up to 0.005 eV (0.3%), a wider cell (where the site was the same) by 0.04 eV (2.4%), and more held layers by 0.09 eV (5.5%), where the percentages are of those energies' mean size. Its outer atoms shift off their symmetric places, in patterns that lie within 0.02 eV a cell of one another. The film is taken to be this form of the crystal, though it may grow in another, or be amorphous.", "method": "Plane-wave PAW DFT in our DFT code. rev-vdW-DF2 made the structures and vibrations, from starts that learned potentials proposed, and r²SCAN+rVV10, optB88-vdW and RPBE are single points on those structures. optB88-vdW is close kin to rev-vdW-DF2, so their agreement shows little. RPBE has no dispersion, so it binds large fragments too weakly, to the slab and to each other. A star marks what is adsorbed. Energies are electronic, with no zero-point energy unless they say so. PET-MAD ran with D3 dispersion. The slab is W24Si60, with its lowest 48 atoms held, in a cell of 1.24 nm² by 25 Å, with a dipole correction. Its k-mesh is 2×2 shifted for structures and 3×3 for energies, which are extrapolated from a Gaussian smearing of 0.2 eV. Each energy had a search for lower electronic states. rev-vdW-DF2's also tested for a magnet, and the other methods have spin only where it found one. In a bond or a structure the slab's atoms are marked (s) and the layer's (l), and z is from the slab's highest atom under the layer alone. Atoms count as bonded within 1.22 times the sum of their covalent radii plus 0.1 Å, and hollows of different stacking aren't told apart. Wavenumbers are with the slab held still, so by the reduced mass the stretch of a bond to one of its atoms is too low, by up to about half where that atom is much the lighter. The layer is held still too, so the stretch of a heavy atom's bond to one of its light atoms can be several times too low. The layer serves as the surface. Its atoms stay near their places in the lowest arrangement found in which all touch the slab, and none of the slab's moves by over about 1.8 Å. Each energy is taken against that layer alone. Whatever the equation names is added to the whole layer. Whether such a layer would form, or last at a process's temperature, isn't tested here.", "the_layer_alone_in_rev-vdW-DF2": {"copies_by_their_bonds": {"Si to 1 Si": 7, "Si to 2 Si and 1 W": 6, "Si to 2 Si": 2, "Si to 1 Si and 1 W": 1, "Si to 3 Si and 1 W": 1, "Si to 3 Si": 1}, "contacts_of_bonding_length_between_copies": {"Si–Si": 27}, "it_rebuilds_the_face": "It moves atoms of the slab by up to about 1.4 Å."}, "known_errors": ["Against 9 binding energies of H, O and small molecules on Ru, Rh and Ir, derived from measurements, the mean absolute error was 0.33 eV (29% of the mean size) in rev-vdW-DF2, 0.49 (43%) in r²SCAN+rVV10, 0.33 (29%) in optB88-vdW and 0.29 (25%) in RPBE. In rev-vdW-DF2, all of them were too strong. RPBE's error is mostly that of NH₃ and two alkanes, which it binds too weakly or not at all. In rev-vdW-DF2, 7 differences between them of over 0.2 eV (0.61 on average) were 25% off, and 100% had the right sign. So rev-vdW-DF2 missed our pass mark (0.2 eV and 25%, with differences under 50% off and 85% right in sign). Trends between faces are barely tested. No measured case had a halogen, a precursor or a large ligand, or was on Mo or a compound.", "That check is of clean faces. Among spectators only two values were checked, water's binding among O on Ru and CO's barrier to burning among O on Rh (with 0.44 of a layer, against the measured 0.5), and the mean absolute error was 0.18 eV (20% of the mean size) in rev-vdW-DF2, 0.33 (37%) in r²SCAN+rVV10, 0.18 (21%) in optB88-vdW and 0.27 (30%) in RPBE. These are too few for a pass.", "A lower arrangement may exist. A fragment that is no step's reactant has seldom had such a start.", "Of 161 random states and tops on covered faces, a search twice as long from another seed found one lower by over 0.1 eV for 29 (18%), by 1.12 eV at most, and only a higher one for 25. It found one for 1 of the 2 that had none.", "In 14 random cases with no spin in the narrower cells, VASP's r²SCAN+rVV10 gave the saddles' heights over their two ends within 0.008 eV of this program's on average (1.0% of their mean size), and 0.04 eV at worst."], "search": "The learned potential PET-MAD relaxed 32 starts, and then 16 changes to the lowest. Another learned potential relaxed the lowest again, with more starts. DFT relaxed 3 of the proposed structures.", "reaction": "CH4(g) → CH* + 1.5 H2(g)", "its_energy_eV": {"covered": {"rev-vdW-DF2": 0.45, "r²SCAN+rVV10": 0.37, "optB88-vdW": 0.47, "RPBE": 0.82, "range": "0.45 eV, 85% of their mean size (0.10 eV without RPBE)", "signs": "agree"}, "clean": {"rev-vdW-DF2": 0.76, "r²SCAN+rVV10": 0.81, "optB88-vdW": 0.75, "RPBE": 1.14}}, "rise_from_the_clean_face_eV": {"rev-vdW-DF2": -0.31, "r²SCAN+rVV10": -0.43, "optB88-vdW": -0.28, "RPBE": -0.32, "range": "0.15 eV, 45% of their mean size (0.15 eV without RPBE)", "signs": "agree"}, "in_rev-vdW-DF2": {"bonded": "C to 3 Si", "bonded_on_the_clean_face": "C to 2 Si and 1 W", "bonds_to_the_slab_Å": {"C1–Si(l)": [1.89, 1.89, 1.91]}, "own_bonds_Å": {"C1–H2": 1.11}, "bader_charge_e": -1.91, "bader_charges_e": {"C1": -1.98, "H2": 0.07}, "work_function_eV": {"the_layer_alone": 4.77, "with_it": 4.63}, "wavenumbers_cm-1": "444 612 627 893 911 2910", "structure_Å": "C1 0.00 0.00 1.88; H2 0.10 0.15 2.98; Si(l) 1.69 -0.53 1.24; Si(l) -0.48 1.70 1.16; Si(l) -1.33 -1.33 1.68"}, "doubts": ["Some of these results are doubtful; see the notes after them."], "notes_on_the_results": {"doubts": ["CH* on the clean face moves distant atoms of the slab by up to 0.43 Å, so its energy may include a change of the face itself."]}, "run_times": ["a search for a fragment's layers with the learned potential PET-MAD (113 atoms): 3,032 s on 16 vCPUs (AMD EPYC).", "anneals by molecular dynamics, and relaxations with a learned potential, and not DFT (102 atoms): 103 s on one shared H100.", "relaxations with a learned potential, and not DFT, 2 runs (102 to 104 atoms): 2 to 8 s each on one shared H100.", "rev-vdW-DF2 relaxation of a slab in our DFT code, 8 runs (102 to 104 atoms): 54 to 255 s each on 16 vCPUs (AMD EPYC, Intel Xeon).", "rev-vdW-DF2 single point on a slab in our DFT code, with a search for lower electronic states, 3 runs (102 to 104 atoms): 84 to 286 s each on 16 vCPUs (AMD EPYC, Intel Xeon).", "a search for a fragment's poses with the learned potential PET-MAD (104 atoms): 260 s on 16 vCPUs (Intel Xeon).", "r²SCAN+rVV10 single point on a slab in our DFT code, with a search for lower electronic states, 2 runs (102 to 104 atoms): 121 to 140 s each on 16 vCPUs (AMD EPYC).", "optB88-vdW single point on a slab in our DFT code, with a search for lower electronic states, 2 runs (102 to 104 atoms): 45 to 58 s each on 16 vCPUs (AMD EPYC).", "RPBE single point on a slab in our DFT code, with a search for lower electronic states, 2 runs (102 to 104 atoms): 31 to 34 s each on 16 vCPUs (AMD EPYC).", "rev-vdW-DF2 force constants of an adsorbate by finite differences in our DFT code (104 atoms): 145 s on 16 vCPUs (AMD EPYC)."]}